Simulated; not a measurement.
{"material": "amorphous SiO₂/largely crystalline HfO₂ with an oxide layer of 75% Nb and 25% Zr", "family": "dipole layers between amorphous silica and largely crystalline hafnia", "design": {"dopant": "Nb", "codopant": "Zr", "share": 25}, "added_cations_1e14_per_cm2": {"Nb": 5.44, "Zr": 1.81}, "method": "Learned potentials made this structure. NEP89 quenched the two films, and PET-MAD relaxed them, and then, with every mass set to 25 u, melted the middle of the stack at 5000 K, held it at 3200 K for 4.5 ps, cooled it to 1400 K in 9 ps and then to 100 K, and relaxed it. r²SCAN at 500 eV (PAW, Γ point, dipole correction) then relaxed it for up to 12 steps, towards 0.12 eV/Å. Atoms tagged 0 stayed where the potentials put them, and those tagged 2 moved as one body. The undoped stacks' and crystalline oxides' values were calculated beforehand in the DFT code, with the same PAW files. A threshold shift is the vacuum step of a blank, which is the same stack with a layer of HfO₂, less this stack's.", "check_against_measurements": "This method missed its check: for six elements, differences between mean shifts were 0.32 V off, where 0.25 was allowed and predicting no change gives 0.44. That supports a large change's direction, and not its size. The other quantities are unchecked. No measured shift was compared for Nb. No measured shift was compared for Zr.", "limits": "There is no silicon channel, gate metal or fixed charge, and the layer was put at the interface by hand. The potentials have no explicit long-range electrostatics. PET-MAD's energies favour large dipoles more than r²SCAN's do, so it probably exaggerates differences between layers. The slab's free faces can set its gap. The melt's height is fixed by an assumed volume for each oxide, which the added thickness mostly repeats.", "note": "This is one small glass. Its step scatters from glass to glass by 0.6 to 1.2 V, depending on the layer, so only the mean of many is a prediction. A state's shares are as the DFT code divides it among the atoms, and another division would give other shares.", "zero_of_the_shifts": "The blank only adds HfO₂ to HfO₂, which should shift nothing, yet its vacuum step lies 0.26 ± 0.05 V from that of the stack with no layer, for an unknown cause. So the zero of these shifts is unsure by about that much, and those from the blank were mostly more negative than the measured ones. This layer's mean shift is negative from the blank and positive from the stack with no layer, so the calculation doesn't show which way it moves a threshold.", "threshold_shift_of_all_cells_V": {"mean": -0.156, "standard_error": 0.06, "cells": 126, "mean_from_the_stack_with_no_layer": 0.112}, "r2SCAN": {"vacuum_step_hafnia_less_silica_eV": -1.403, "slab_gap_eV": 3.038, "highest_filled_state_shares": {"Si": 0.04, "O": 0.95, "Hf": 0.01, "Nb": 0.01, "Zr": 0.0}, "lowest_empty_state_shares": {"Si": 0.0, "O": 0.3, "Hf": 0.01, "Nb": 0.68, "Zr": 0.01}, "threshold_shift_V": -0.124, "largest_force_left_eV_per_angstrom": 0.09, "dopants": {"Nb": {"effective_coordination_number": 4.62, "oxygen_bond_angstrom": 1.915, "share_of_its_oxygens_on_Si": 0.24, "share_of_its_oxygens_on_Hf": 0.29}, "Zr": {"effective_coordination_number": 5.29, "oxygen_bond_angstrom": 2.087, "share_of_its_oxygens_on_Si": 0.09, "share_of_its_oxygens_on_Hf": 0.55}}, "Si_O_Si_bridges": 45, "oxygens_on_one_Si": 6, "O_O_bonds": 0}, "structure_from_the_learned_potentials": {"cell_angstrom": [10.5, 10.5, 30.0], "elements": "Si Si O O Si O Si O Si Si O O O O O O Si O O Si O O Si O O O O O Si O O O O Si O O Si Si O O Si O Si Si O O Si Si O O O O O O Si O O O O O O O Si O O Si O Si Si O O Si O O O Hf Hf O Hf Hf O Hf Hf O O O O O O Hf O O O O O O O O O Hf Hf O O O Hf Hf O O O Hf O O O O Hf O Hf O O Hf Hf O Hf Hf Hf Hf O O O O O Hf O Hf O O O O O Hf O O O Hf Nb O Nb O O O O O O Zr Nb O O O Nb O Zr O O O O Nb O O O Nb O", "tags": "101011110001111000100001101100000001100111100011101010011100011000010001112212221112122122111221222121121112122221211122121121211122221121211122111111111111111111111111111", "positions_angstrom": [[2.064, 5.749, 13.184], [3.743, 7.962, 6.318], [9.734, 9.804, 12.368], [6.683, 7.696, 8.213], [9.276, 8.18, 12.454], [1.273, 7.703, 9.717], [5.318, 9.99, 12.481], [2.71, 5.595, 9.349], [7.82, 4.75, 7.371], [2.595, 2.684, 7.648], [5.491, 1.182, 6.484], [1.867, 10.472, 11.649], [6.326, 10.378, 13.672], [5.153, 8.359, 12.527], [5.783, 10.273, 10.923], [7.615, 5.301, 8.89], [2.109, 6.927, 8.628], [10.08, 1.79, 8.484], [6.285, 6.988, 10.556], [6.416, 6.373, 9.098], [4.412, 10.348, 8.446], [3.906, 3.559, 7.967], [4.159, 0.345, 6.91], [3.682, 0.882, 15.456], [5.948, 5.715, 12.652], [9.396, 4.462, 7.208], [2.161, 2.586, 12.073], [3.944, 1.443, 10.47], [6.806, 7.455, 6.601], [1.114, 6.364, 7.496], [6.284, 1.548, 8.981], [2.072, 2.208, 9.084], [2.573, 7.153, 5.466], [4.028, 4.717, 9.088], [5.128, 5.672, 8.435], [0.35, 3.751, 10.331], [10.267, 8.288, 9.659], [6.64, 1.864, 7.415], [7.368, 5.939, 6.346], [3.478, 5.143, 12.822], [0.726, 3.493, 11.926], [2.173, 7.337, 13.254], [0.274, 10.48, 11.326], [9.496, 8.738, 6.673], [3.752, 9.564, 6.018], [1.523, 3.654, 6.974], [2.961, 1.183, 11.738], [0.525, 2.319, 9.624], [4.647, 4.324, 10.593], [0.493, 5.216, 5.278], [2.859, 7.593, 16.002], [6.892, 3.44, 7.138], [0.978, 5.056, 12.246], [9.544, 8.254, 8.234], [1.056, 6.641, 5.904], [9.476, 7.645, 10.906], [10.499, 9.855, 9.879], [0.019, 1.531, 10.979], [3.296, 7.754, 7.882], [2.926, 1.389, 6.757], [8.011, 1.134, 7.018], [7.877, 9.736, 16.983], [4.836, 4.59, 12.211], [10.473, 7.84, 5.721], [5.292, 7.533, 5.986], [9.605, 1.288, 6.99], [10.063, 10.273, 6.608], [5.129, 0.638, 9.704], [0.107, 3.94, 6.27], [7.954, 8.522, 6.131], [10.096, 2.412, 5.882], [6.286, 7.233, 12.145], [5.731, 9.392, 21.05], [1.579, 5.295, 14.686], [1.864, 4.128, 22.905], [8.584, 0.627, 24.287], [1.731, 2.35, 19.416], [4.583, 7.633, 22.711], [3.337, 0.629, 24.296], [5.998, 2.379, 23.186], [5.707, 6.006, 20.822], [9.862, 9.631, 17.338], [6.94, 2.385, 19.477], [9.835, 4.131, 22.701], [0.462, 2.263, 21.048], [9.834, 0.63, 22.704], [4.633, 2.382, 24.663], [2.826, 0.601, 19.202], [4.583, 0.633, 22.709], [0.751, 5.879, 23.186], [3.208, 2.367, 20.899], [8.1, 4.071, 18.945], [8.406, 2.42, 20.901], [9.832, 7.63, 22.702], [1.864, 7.631, 22.906], [10.353, 0.696, 16.076], [9.882, 2.382, 24.661], [7.442, 9.38, 24.71], [7.441, 5.875, 24.716], [6.897, 9.533, 19.308], [5.998, 9.379, 23.188], [5.64, 0.754, 19.071], [1.537, 5.404, 17.304], [2.191, 2.38, 24.722], [9.382, 7.678, 20.549], [9.529, 0.648, 20.624], [3.139, 9.333, 20.929], [2.192, 9.38, 24.721], [0.437, 9.394, 21.086], [3.336, 7.629, 24.298], [7.113, 0.629, 22.895], [4.583, 4.137, 22.711], [1.863, 0.629, 22.908], [2.895, 4.052, 19.13], [0.75, 2.379, 23.19], [1.816, 2.338, 17.264], [1.685, 9.406, 19.44], [5.722, 2.369, 21.097], [9.882, 9.376, 24.661], [8.587, 7.626, 24.288], [9.494, 4.146, 20.567], [7.44, 2.377, 24.71], [4.299, 0.611, 20.609], [4.224, 7.678, 20.596], [0.75, 9.378, 23.19], [1.746, 5.699, 19.353], [7.114, 4.129, 22.896], [3.196, 5.879, 20.82], [10.088, 3.675, 15.924], [10.086, 2.996, 13.013], [7.11, 7.627, 22.903], [3.336, 4.129, 24.297], [9.882, 5.877, 24.658], [8.586, 4.127, 24.286], [0.399, 4.036, 19.202], [7.7, 7.646, 19.054], [4.633, 5.88, 24.673], [8.36, 9.419, 20.802], [2.19, 5.88, 24.717], [4.304, 4.098, 20.6], [0.428, 6.044, 20.897], [8.399, 5.867, 20.682], [4.635, 9.382, 24.667], [5.996, 5.877, 23.194], [1.282, 8.079, 14.831], [10.178, 7.62, 13.631], [1.538, 4.067, 16.117], [10.379, 8.208, 16.112], [1.627, 9.83, 14.583], [5.353, 9.068, 16.185], [1.675, 9.807, 17.305], [0.251, 0.517, 19.009], [7.691, 7.844, 12.706], [6.733, 0.145, 15.574], [9.89, 2.232, 14.765], [10.403, 8.268, 18.874], [4.042, 0.536, 12.816], [8.261, 1.37, 14.849], [4.417, 7.799, 17.113], [5.118, 3.221, 13.079], [6.879, 5.725, 19.154], [5.471, 6.332, 17.445], [2.698, 7.577, 18.957], [5.623, 3.98, 19.094], [8.137, 0.717, 19.059], [4.523, 2.456, 14.775], [3.554, 3.717, 15.622], [5.041, 8.513, 18.858], [1.388, 2.176, 14.762], [1.89, 0.717, 16.086], [5.96, 2.058, 15.832]]}, "structure_after_r2SCAN": {"cell_angstrom": [10.5, 10.5, 30.0], "elements": "Si Si O O Si O Si O Si Si O O O O O O Si O O Si O O Si O O O O O Si O O O O Si O O Si Si O O Si O Si Si O O Si Si O O O O O O Si O O O O O O O Si O O Si O Si Si O O Si O O O Hf Hf O Hf Hf O Hf Hf O O O O O O Hf O O O O O O O O O Hf Hf O O O Hf Hf O O O Hf O O O O Hf O Hf O O Hf Hf O Hf Hf Hf Hf O O O O O Hf O Hf O O O O O Hf O O O Hf Nb O Nb O O O O O O Zr Nb O O O Nb O Zr O O O O Nb O O O Nb O", "tags": "101011110001111000100001101100000001100111100011101010011100011000010001112212221112122122111221222121121112122221211122121121211122221121211122111111111111111111111111111", "positions_angstrom": [[2.188, 6.089, 13.075], [3.743, 7.962, 6.318], [9.769, 9.866, 12.349], [6.683, 7.696, 8.213], [9.355, 8.242, 12.448], [1.305, 7.768, 9.69], [5.373, 10.03, 12.468], [2.709, 5.595, 9.342], [7.82, 4.75, 7.371], [2.595, 2.684, 7.648], [5.491, 1.182, 6.484], [1.852, 10.577, 11.569], [6.413, 10.536, 13.602], [5.275, 8.391, 12.58], [5.815, 10.258, 10.892], [7.615, 5.301, 8.89], [2.109, 6.927, 8.628], [10.08, 1.79, 8.484], [6.3, 7.022, 10.549], [6.416, 6.373, 9.098], [4.412, 10.348, 8.446], [3.906, 3.559, 7.967], [4.159, 0.345, 6.91], [3.697, 1.524, 15.282], [6.126, 5.738, 12.63], [9.396, 4.462, 7.208], [2.23, 2.669, 12.02], [3.998, 1.492, 10.459], [6.806, 7.455, 6.601], [1.114, 6.364, 7.496], [6.284, 1.548, 8.981], [2.072, 2.208, 9.084], [2.573, 7.153, 5.466], [4.028, 4.717, 9.088], [5.128, 5.672, 8.435], [0.438, 3.83, 10.259], [10.293, 8.332, 9.645], [6.64, 1.864, 7.415], [7.368, 5.939, 6.346], [3.656, 5.52, 12.844], [0.91, 3.719, 11.833], [2.241, 7.691, 13.114], [0.26, 10.568, 11.278], [9.496, 8.738, 6.673], [3.752, 9.564, 6.018], [1.523, 3.654, 6.974], [3.005, 1.219, 11.719], [0.521, 2.353, 9.622], [4.644, 4.381, 10.62], [0.493, 5.216, 5.278], [2.883, 8.096, 15.862], [6.892, 3.44, 7.138], [1.262, 5.279, 12.054], [9.544, 8.254, 8.234], [1.056, 6.641, 5.904], [9.554, 7.678, 10.916], [10.481, 9.906, 9.849], [-0.041, 1.609, 10.97], [3.296, 7.754, 7.882], [2.926, 1.389, 6.757], [8.011, 1.134, 7.018], [7.946, 10.302, 16.864], [4.892, 4.744, 12.203], [10.473, 7.84, 5.721], [5.292, 7.533, 5.986], [9.605, 1.288, 6.99], [10.063, 10.273, 6.608], [5.143, 0.633, 9.698], [0.107, 3.94, 6.27], [7.954, 8.522, 6.131], [10.096, 2.412, 5.882], [6.39, 7.277, 12.138], [5.693, 10.11, 20.957], [1.639, 5.669, 14.557], [1.803, 4.844, 22.795], [8.522, 1.343, 24.177], [1.706, 3.064, 19.295], [4.521, 8.349, 22.602], [3.276, 1.345, 24.186], [5.936, 3.095, 23.076], [5.664, 6.705, 20.733], [9.915, 10.132, 17.21], [6.883, 3.08, 19.352], [9.773, 4.847, 22.591], [0.406, 2.943, 20.9], [9.772, 1.346, 22.595], [4.572, 3.099, 24.553], [2.75, 1.297, 19.146], [4.521, 1.349, 22.599], [0.689, 6.595, 23.077], [3.16, 3.099, 20.776], [8.067, 4.773, 18.827], [8.35, 3.12, 20.774], [9.77, 8.346, 22.592], [1.802, 8.347, 22.796], [10.356, 1.189, 15.888], [9.82, 3.098, 24.551], [7.38, 10.096, 24.6], [7.379, 6.591, 24.606], [6.869, 10.216, 19.234], [5.936, 10.095, 23.079], [5.571, 1.431, 18.982], [1.446, 6.08, 17.155], [2.129, 3.096, 24.612], [9.357, 8.348, 20.446], [9.479, 1.335, 20.493], [3.11, 10.005, 20.815], [2.13, 10.096, 24.611], [0.395, 10.089, 20.973], [3.274, 8.346, 24.188], [7.051, 1.345, 22.785], [4.522, 4.853, 22.601], [1.801, 1.346, 22.798], [2.847, 4.773, 18.985], [0.689, 3.095, 23.08], [1.755, 2.895, 17.165], [1.669, 10.08, 19.348], [5.668, 3.081, 20.978], [9.821, 10.092, 24.551], [8.525, 8.342, 24.178], [9.447, 4.829, 20.452], [7.378, 3.093, 24.6], [4.251, 1.32, 20.512], [4.205, 8.361, 20.504], [0.688, 10.095, 23.08], [1.676, 6.423, 19.201], [7.052, 4.845, 22.786], [3.125, 6.596, 20.68], [10.052, 4.203, 15.823], [10.184, 3.376, 12.878], [7.048, 8.343, 22.793], [3.274, 4.845, 24.187], [9.82, 6.593, 24.548], [8.524, 4.843, 24.176], [0.356, 4.735, 19.075], [7.731, 8.338, 18.961], [4.571, 6.596, 24.563], [8.337, 10.107, 20.694], [2.128, 6.596, 24.607], [4.25, 4.824, 20.48], [0.385, 6.732, 20.788], [8.35, 6.545, 20.602], [4.573, 10.098, 24.557], [5.934, 6.593, 23.084], [1.368, 8.487, 14.692], [10.274, 7.72, 13.634], [1.497, 4.618, 16.111], [10.473, 8.748, 15.971], [1.682, 10.292, 14.465], [5.292, 9.729, 16.182], [1.728, 10.433, 17.211], [0.152, 1.059, 18.851], [7.79, 7.872, 12.702], [6.789, 0.626, 15.446], [9.876, 2.767, 14.651], [10.476, 8.796, 18.775], [4.03, 0.439, 12.742], [8.248, 1.907, 14.662], [4.379, 8.415, 17.072], [5.077, 3.416, 13.162], [6.864, 6.42, 19.058], [5.493, 7.0, 17.333], [2.75, 8.261, 18.768], [5.58, 4.701, 18.988], [8.058, 1.413, 18.958], [4.609, 3.106, 14.998], [3.574, 4.344, 15.814], [5.087, 9.124, 18.798], [1.391, 2.74, 14.692], [1.869, 1.221, 15.855], [6.052, 2.511, 15.976]]}, "run_times": ["melt and quench of 2 cells with the learned potential PET-MAD, 64 runs (171 atoms): 4,089 to 6,558 s each on 4 vCPUs (AMD EPYC).", "r²SCAN relaxation, 128 runs (171 atoms): 105 to 1,025 s each on 16 vCPUs (AMD EPYC, Intel Xeon).", "HSE06 single point, 4 runs (171 atoms): 503 to 756 s each on 16 vCPUs (AMD EPYC)."]}